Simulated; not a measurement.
{"formula": "La4Ag3Au", "space_group": "Pmm2", "property": "optical response and colour of a metal", "method": {"name": "r²SCAN", "program": "dft", "known_error": "In our tests on 21 metals, its reflectance near 633 nm missed the measured one by 4 percentage points in the median, but by 19 to 28 in copper, TiN and AuAl₂, and in an earlier test by 38 in VN."}, "notes": ["The spectrum is that of independent particles, without local fields or spin–orbit coupling. The free electrons' damping isn't calculated, but taken as 0.1 eV. The transitions between bands are smeared by 0.1 eV, and their lifetimes, which would smooth peaks and dips, are left out.", "A reflectance is a flat surface's at normal incidence, and the colour is that of its mirror reflection in daylight. They and ε are means over polarisations. The film is free-standing and has that mean ε, and the sunlight is AM1.5G. The sphere is far smaller than the wavelength, and a value for a range is a mean over photon energy.", "r²SCAN puts the filled d bands of Ag too high, so any transitions from them begin too low, in a true metal by some tenths of an eV. r²SCAN misplaces the f levels of La, so the transitions from or to them are unreliable.", "The lowest plasmon is taken as the first energy at which ε₁ rises through zero with an ε₂ under 2, or under 5 if that zero is sharp. The strongest peak of energy loss can lie far higher. Over 8 eV ε₁ often grazes zero, so the plasmon can be many eV wide, and another zero could have counted. Its energy hasn't been tested against measurement."], "caution": "The crystal's structure or ground state is in some doubt; see the notes after the results.", "values": {"unscreened_plasma_energy_of_free_electrons_eV": 3.22, "least_unscreened_plasma_energy_over_polarisations_eV": 3.11, "polarisation_of_plasmon_and_onset": "none, as they are those of the mean ε", "lowest_plasmon_eV": 11.04, "interband_onset_eV": null, "reflectance_percent": {"450 nm": 41, "550 nm": 53, "633 nm": 65, "650 nm": 66}, "permittivity_at_633_nm": {"ε1": -9.1, "ε2": 10}, "interband_ε2": {"0.5 eV": 83, "0.75 eV": 48, "1 eV": 39, "1.25 eV": 29, "1.5 eV": 20, "2 eV": 9.4, "3 eV": 7.4, "5 eV": 4.6}, "plasmonic_quality_−ε1/ε2_at_633_nm": 0.89, "colour_CIELAB": {"L*": 79, "a*": 5, "b*": 14, "C*": 15}, "sunlight_absorbed_by_an_opaque_piece_percent": 38, "daylight_through_a_10_nm_film_percent": 44, "width_of_hyperbolic_range_eV": 0.0, "absorption_of_a_small_sphere_in_water_um2_per_um3": {"400 to 700 nm": 29, "700 to 1350 nm": 5.5}, "mean_interband_ε2_from_800_to_2500_nm": 41}, "structure": {"cell": {"a": 4.006, "b": 4.901, "c": 11.605}, "sites": [["La", "1a", 0, 0, 0], ["La", "1b", 0, 0.5, 0.2687], ["La", "1c", 0.5, 0, 0.4984], ["La", "1d", 0.5, 0.5, 0.7773], ["Ag", "1a", 0, 0, 0.7147], ["Ag", "1b", 0, 0.5, 0.5591], ["Ag", "1c", 0.5, 0, 0.2162], ["Au", "1d", 0.5, 0.5, 0.0536]], "relaxed_in": "r²SCAN", "starting_structure": "a calculated one from the Alexandria database"}, "ground_state": {"method": "r²SCAN", "program": "dft", "energy_above_hull_meV_per_atom": 9, "magnetic_order": "none"}, "notes_on_the_results": {"notes": ["The free electrons' plasma energy is 3.22 eV (3.4 along a, 3.1 along b and 3.2 along c). The mean ε₁ first rises through zero at 4.52 eV, but with an ε₂ of 4.3 that is too damped to count as a plasmon. With such a loss a zero counts only if its width is under a fifth of its energy, and this one's width is 2.55 eV. The lowest zero that is sharp, or has little loss, is the plasmon at 11.04 eV.", "Up to 8 eV, the mean ε₂ of the transitions between bands has a local peak of 5.9 at 5.9 eV. It is already over 1 at 0.3 eV, the lowest energy that is looked at, so no onset is given. A clear window, in which it stays under 1 just above the plasmon, is looked for only where the plasmon lies under 5 eV.", "At 633 nm, by axis, ε is −12 + 9.1i along a, −5.3 + 9.8i along b and −11 + 12i along c. Depending on the polarisation, it reflects 72% along a, 56% along b and 68% along c, a contrast of 16 points.", "Between 0.5 and 5 eV, a small sphere of it in water absorbs with its most prominent peak at 4.22 eV, where its cross-section for each volume is 73 μm² per μm³ and ε is −1.9 + 5.1i for the polarisation that absorbs most. The sphere's plasmon needs ε₁ near −3.5 and a small ε₂.", "From 2.56 eV to 3.60 eV, ε₁ is negative for one polarisation and positive for another, and that is the widest of several such stretches. But to count as hyperbolic it has to be larger in size than ε₂ in both, and no such range is 0.05 eV wide. Within that stretch it comes nearest at 2.97 eV, where ε is −1.6 + 7.7i along a, 1.9 + 7.4i along b and −1.8 + 7.0i along c.", "The remaining notes are on the crystal's structure and ground state.", "Another structure of this formula, one from OQMD in space group Pm, lies 9 meV per atom below the crystal."]}, "run_times": {"this_property": ["r²SCAN single point with independent-particle optics (8 atoms, 270 k-points, 135-point k-mesh for the optics, 174 bands, k·p interpolation between the k-points): 5.1 min on 4 vCPUs (Intel Xeon)."]}}